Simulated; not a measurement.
{"formula": "Ca2YIrO6", "space_group": "P2_1/c", "property": "band gap", "method": {"name": "HSE06, without phonons or spin–orbit coupling", "program": "dft", "known_error": "In our one test on a magnet of a 4d or 5d metal HSE06's gap was about 2 eV wider than the measured one, and in 44 magnetic insulators of 3d metals it missed by 0.7 eV on average."}, "notes": ["The least direct gap is taken within one spin.", "HSE06 with spin–orbit coupling isn't set up here for magnets.", "Spin–orbit coupling, which is left out, may change this gap.", "Coordinates of k are in the reciprocal axes of the conventional cell.", "The remaining notes are on the crystal's structure and ground state.", "Without a U, r²SCAN can turn an insulating oxide or halide with moments into a metal.", "The magnetic orders were compared without spin–orbit coupling, which is strong on Ir, and can change which is lowest.", "r²SCAN can give a metal moments that are too large, or that the real one lacks, and can choose the wrong order."], "caution": "Some of these results are doubtful; see the notes after them.", "structure": {"cell": {"a": 5.552, "b": 5.776, "c": 9.64, "beta": 124.23}, "sites": [["Ca", "4e", 0.2688, 0.0582, 0.7504], ["Y", "2a", 0, 0, 0], ["Ir", "2d", 0.5, 0, 0.5], ["O", "4e", 0.1583, 0.0423, 0.2684], ["O", "4e", 0.2686, 0.6869, 0.0542], ["O", "4e", 0.3811, 0.2161, 0.0617]], "relaxed_in": "r²SCAN", "starting_structure": "a calculated one from the Alexandria database"}, "values": {"band_gap_eV": 1.0, "gap_type": "indirect", "valence_top_at": "zone-boundary point k = (0, 0.5, 0)", "conduction_bottom_at": "Γ", "least_direct_gap_eV": 1.37, "least_direct_gap_at": "zone-boundary point k = (0.5, 0.5, 0)", "band_gap_with_spin_orbit_eV": null}, "ground_state": {"method": "r²SCAN", "program": "dft", "energy_above_hull_meV_per_atom": 43, "band_gap_eV": 0.0, "band_gap_with_spin_orbit_eV": 0.0, "magnetic_order": "ferromagnetic"}, "notes_on_the_results": {"notes": ["Both edges belong to the minority spin.", "HSE06 can hold up moments and open a false gap in a compound of a 4d or 5d metal that is really a metal, as many ruthenates and molybdates are.", "The structure was relaxed as a metal's, since r²SCAN leaves it no gap.", "The remaining notes are on the crystal's structure and ground state.", "Spin–orbit coupling takes the ground state's density of states at the Fermi level from 0.28 to 0.21 per eV per atom.", "By the formula's charges, its Ir has four 5d electrons, and in an octahedron spin–orbit coupling usually leaves such an ion with no moment (J = 0). So the real crystal may well have no moments on Ir, and no order of them. In our tests K₂OsBr₆ and Ba₂YIrO₆ kept their moments even with the coupling, though both are really non-magnetic (Warzanowski et al., doi:10.1103/PhysRevB.108.125120, 2023; and Hammerath et al., arXiv:1707.06027, 2017)."]}, "run_times": {"this_property": ["HSE06 single point with band energies (20 atoms, 60 k-points, bands at 14 k-points, spin-polarised): 2.2 min on 16 vCPUs (AMD EPYC).", "PBEsol+U single point, 6 runs (20 atoms, 12 k-points, spin-polarised): 11 to 14 s each on 4 vCPUs (AMD EPYC), summing to 76 s.", "PBEsol+U search for the lowest filling of the orbitals (20 atoms, 12 k-points, spin-polarised, light settings): 2.0 min on 4 vCPUs (AMD EPYC).", "HSE06 single point with band energies (20 atoms, 60 k-points, bands at 14 k-points, spin-polarised): 29 min on 16 vCPUs (AMD EPYC).", "Together these used 8.4 vCPU-hours."]}}